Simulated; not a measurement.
{"formula": "Mg2Ag2In", "space_group": "C2/c", "property": "surface energy and work function", "of": {"face": "(0 0 1)", "termination": "half a plane of In, with Mg at 0.74 Å beneath it as cut"}, "method": {"name": "r²SCAN on a slab", "program": "dft"}, "notes": ["The cut leaves half of one plane on each side, and a face that ends in a whole plane can have very different values.", "The cut breaks 15.1 Mg–Ag (2.92 to 3.03 Å), 11.3 Ag–In (2.90 to 3.24 Å), 11.3 Mg–In (2.99 to 3.07 Å), 7.6 Mg–Mg (3.09 Å) and 3.8 Ag–Ag (3.21 Å) bonds per nm², for the two new faces together.", "The slab is bare and stoichiometric. A learned potential (PET-OMat) chose its cut and starting positions, from which r²SCAN relaxed it."], "caution": "Some of these results are doubtful; see the notes after them.", "structure": {"cell": {"a": 10.119, "b": 5.232, "c": 7.762, "beta": 110.4}, "sites": [["Mg", "8f", 0.1865, 0.1616, 0.1488], ["Ag", "8f", 0.1082, 0.3314, 0.4581], ["In", "4e", 0, 0.7938, 0.25]], "relaxed_in": "r²SCAN", "starting_structure": "a calculated one from the Alexandria database", "slab": {"atoms": 40, "thickness_A": 14.5, "surface_cell": {"a": 5.23, "b": 10.12, "gamma": 90.0}}}, "values": {"surface_energy_J_per_m2": null, "work_function_eV": null}, "ground_state": {"method": "r²SCAN", "program": "dft", "energy_above_hull_meV_per_atom": 18, "magnetic_order": "none"}, "notes_on_the_results": {"notes": ["More than 3.5 Å below the face, neighbouring atoms move 0.5 Å against each other as the slab relaxes, so it may no longer be a piece of this crystal. So its figures are unreliable, and none is given as a value."], "on_the_method": {"known_error": "None applies, since it gives no value."}}, "run_times": {"this_property": ["The learned potential PET-OMat, first guess at the structure, which DFT may not use (10 atoms): 8 s on 4 vCPUs (AMD EPYC).", "The learned potential PET-OMat, screening and relaxations of candidate slabs, 3 runs (at most 112 atoms): from 27 s (1 face) to 4.3 min (16 faces) on 16 vCPUs (AMD EPYC), summing to 5.5 min.", "r²SCAN relaxation in a fixed cell, 4 runs (cell with vacuum): from 26 s (40 atoms, 20 k-points, 5 steps) to 1.9 min (40 atoms, 28 k-points, 5 steps) on 16 vCPUs, summing to 4.3 min.", "r²SCAN single point, 8 runs: from 40 s (30 atoms, 77 k-points, cell with vacuum) to 3.0 min (40 atoms, 66 k-points, cell with vacuum) on 16 vCPUs, summing to 10 min.", "Together these used 5.4 vCPU-hours.", "These runs were for 4 cuts of its faces together."]}}